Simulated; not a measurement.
{"formula": "CsCaPuF6", "space_group": "Imma", "property": "relaxed structure and formation energy", "method": {"name": "r²SCAN+U (U = 1 eV on Pu)", "program": "dft", "known_error": "On 18 oxides and halides of Np and Pu in our tests, each left out of the fit of its elements' energies, it missed measured formation enthalpies by 0.04 eV per atom on average, but, partly against estimated enthalpies, it put some halides 0.05 to 0.27 too low."}, "notes": ["A learned potential took the relaxation's first steps, and DFT finished it. No distortion of lower symmetry was looked for, except any that an order of spins or orbitals brings, so the crystal may be unstable against one.", "The values with spin–orbit coupling rest on a further run, with no atom moved and the spins started along c. All the others leave it out.", "The hull is built from a list of measured and predicted phases of these elements, in the same method. Most of those were relaxed by a learned potential and then loosely by DFT, which in a few left the potential's cell as it was.", "The energies of the metals with a U, and of O₂, F₂ and Cl₂, each have a shift that is fitted to measured formation enthalpies.", "The density takes Pu's mass number as 244.", "A label such as F1 counts that element's sites, in the structure's order.", "The formation energy is relative to bcc Cs, fcc Ca, Pu's fitted energy and F₂'s fitted energy.", "Our list of phases has no other structure of this formula, so none was compared.", "The moments on plutonium are the spins alone, without the orbital moment, which opposes the spin and is usually as large or larger. The real moments on plutonium, and their order, may be quite different, or they may vanish. With five 5f electrons plutonium's real moment is about 1 μB at most, and with six it is zero, so a larger spin here doesn't mean a larger real moment.", "Plutonium has no stable isotope, so this crystal is radioactive.", "The formation energy isn't corrected for spin–orbit coupling.", "In our tests on NpO₂ and PuO₂, the gap in r²SCAN+U was 0.9 to 1.4 eV too narrow (against the measured gaps in McCleskey et al., J. Appl. Phys. 113, 013515, 2013).", "r²SCAN+U can choose the wrong magnetic order, or give one to a crystal that really has none."], "caution": "Some of these results are doubtful; see the notes after them.", "structure": {"cell": {"a": 8.269, "b": 8.624, "c": 11.881}, "sites": [["Cs", "4e", 0, 0.25, 0.545], ["Ca", "4c", 0.25, 0.25, 0.25], ["Pu", "4a", 0, 0, 0], ["F", "4e", 0, 0.25, 0.3054], ["F", "4e", 0, 0.25, 0.9224], ["F", "16j", 0.2099, 0.073, 0.1115]], "relaxed_in": "r²SCAN+U (U = 1 eV on Pu)", "before_relaxation": {"source": "a calculated one from the Alexandria database", "space_group": "Imma", "cell": {"a": 8.337, "b": 8.637, "c": 11.96}, "sites": [["Cs", "4e", 0, 0.25, 0.5524], ["Ca", "4c", 0.25, 0.25, 0.25], ["Pu", "4a", 0, 0, 0], ["F", "4e", 0, 0.25, 0.3104], ["F", "4e", 0, 0.25, 0.929], ["F", "16j", 0.2073, 0.0674, 0.1142]]}}, "values": {"formation_energy_eV_per_atom": -3.837, "energy_above_hull_meV_per_atom": 127, "band_gap_eV": 1.97, "gap_is_direct": true, "least_direct_gap_eV": 1.97, "density_g_per_cm3": 4.16, "volume_Å3_per_atom": 23.54, "magnetic_order": "ferromagnetic", "kind_of_order_is_decided_in_this_method": false, "net_moment_μB_per_formula_unit": 5.0, "band_gap_with_spin_orbit_eV": 1.88, "dimensions_of_bonding": 3, "is_polar": false, "nearest_neighbours_Å": {"Ca–F": 2.17, "Pu–F": 2.27, "Cs–F": 2.85}, "neighbours": {"Cs": "9 F (1 at 2.85, 4 at 3.40 and 4 at 3.76 Å) [2 more F at 4.15 Å]", "Ca": "6 F (2 at 2.17 and 4 at 2.27 Å) [CaF₆ octahedron, angles 85 to 95°]", "Pu": "6 F (4 at 2.27 and 2 at 2.35 Å) [PuF₆ octahedron, angles 80 to 100°]", "F1": "2 Ca at 2.17 Å (145° apart) and 1 Cs at 2.85 Å", "F2": "2 Pu at 2.35 Å (134° apart)", "F3": "1 Ca at 2.27 Å, 1 Pu at 2.27 Å and 2 Cs at 3.40 and 3.76 Å"}, "lowest_mixture_of_other_formulas": [{"formula": "CsCaF3", "space_group": "Pm-3m", "share_of_atoms": 0.556, "formation_energy_eV_per_atom": -3.753, "structure_is_from": "the Materials Project"}, {"formula": "PuF3", "space_group": "P6_3cm", "share_of_atoms": 0.444, "formation_energy_eV_per_atom": -4.229, "structure_is_by_analogy": true}], "energy_above_that_mixture_meV_per_atom": 127}, "notes_on_the_results": {"notes": ["The lowest orders that were compared lie within 1 meV per magnetic atom of each other, so in this method the crystal would order only below about 10 K, if at all, unless other pairs of spins couple more strongly.", "Through its 6 F, Ca shares corners with 2 Ca (Ca–F–Ca 145°) and 4 Pu. Through its 6 F, Pu shares corners with 4 Ca and 2 Pu (Pu–F–Pu 134°). That count leaves out Cs.", "The magnetic order is undecided, since the lowest states are too close to rank with confidence.", "Occupations of the f shells' natural orbitals, out of 1 for each spin, with U = 1 eV on Pu: Pu, majority 1.00, 0.99 × 4, 0.07, 0.05 and minority 0.05, 0.04, 0.03, 0.02 × 2, 0.01, 0.00. These 5f orbitals are found without spin–orbit coupling, which would mix them, so the real states are combinations of them.", "The electrons with a U may settle in several states, and this is the lowest that a search found in this cell.", "The band gap is direct, at the zone-boundary point k = (0, 0, 1). Both edges of the gap belong to the majority spin. The valence bands are as high at Γ, to within 0.01 eV. Here k is in the reciprocal axes of the conventional cell."]}, "run_times": {"relaxation_and_ground_state": ["The learned potential PET-OMat, first guess at the structure, which DFT may not use (18 atoms): 13 s on 4 vCPUs (AMD EPYC).", "r²SCAN+U single point, 8 runs (spin-polarised): from 15 s (18 atoms, 16 k-points, light settings) to 39 s (18 atoms, 3×3×3 k-mesh) on 4 vCPUs (AMD EPYC), summing to 3.3 min.", "r²SCAN+U single point, 6 runs (spin-polarised): from 17 s (36 atoms, 8 k-points, light settings) to 2.5 min (36 atoms, 64 k-points) on 16 vCPUs, summing to 6.7 min.", "r²SCAN+U search for the lowest filling of the orbitals, 2 runs (18 atoms, 2×2×2 k-mesh, spin-polarised, light settings): 15 s each on 4 vCPUs (AMD EPYC).", "r²SCAN+U relaxation (18 atoms, 3×3×3 k-mesh, spin-polarised, 9 steps): 2.8 min on 16 vCPUs (Intel Xeon).", "r²SCAN+U single point with band energies, 3 runs (18 atoms, spin-polarised): from 28 s (16 k-points, bands at 13 k-points) to 2.1 min (128 k-points, bands at 55 k-points) on 16 vCPUs, summing to 3.4 min.", "r²SCAN+U+SOC single point with band energies (18 atoms, 16 k-points, bands at 13 k-points): 76 s on 16 vCPUs (AMD EPYC).", "Together these used 4.0 vCPU-hours."]}}